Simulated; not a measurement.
{"formula": "Mn3Ga2Al", "space_group": "Cmmm", "property": "magnetic moments under pressure", "method": {"name": "r²SCAN, from cells of slightly less and more volume with the shape and atoms relaxed, at 0 K", "program": "dft", "known_error": "In our tests of r²SCAN on three strongly magnetic metals, the net moment's fall with pressure was within 12% of the measured one in two of them, but three times too small in YFe₂, and in 29 crystals whose d ln m/d ln V was 1 or more, another meta-GGA found no magnetic order in half, and typically differed by a factor of two in the rest."}, "notes": ["r²SCAN can give V, Cr or Mn moments that are too large, or that the real metal lacks, and may then make it far too soft. In one test, on ten metals in which a third or more of the atoms were of those elements and had at least 1 μB, three bulk moduli were 24 to 43% below the measured ones, and the rest within 18%.", "The remaining notes are on the crystal's structure and ground state.", "r²SCAN can give a metal moments that are too large, or that the real one lacks, and can choose the wrong order.", "r²SCAN's large moments on Mn made several metals' volumes over 5% too large in our tests."], "caution": "The crystal's structure or ground state is in some doubt; see the notes after the results.", "values": {"log_moment_slope_with_log_volume": 0.84, "hydrostatic_bulk_modulus_GPa": 98.4}, "structure": {"cell": {"a": 3.924, "b": 11.778, "c": 3.641}, "sites": [["Mn", "2a", 0, 0, 0], ["Mn", "4i", 0, 0.3328, 0], ["Ga", "4j", 0, 0.1646, 0.5], ["Al", "2c", 0.5, 0, 0.5]], "relaxed_in": "r²SCAN", "starting_structure": "a calculated one from the Alexandria database"}, "ground_state": {"method": "r²SCAN", "program": "dft", "energy_above_hull_meV_per_atom": 0, "magnetic_order": "antiferromagnetic"}, "notes_on_the_results": {"notes": ["With 2% less and more volume (steps of 0.02 in ln V), and the shape and atoms relaxed, in the same magnetic order, the pressure changes by +2.05 and −1.89 GPa, which is a bulk modulus of 98.4 GPa. Each 1% of volume changes a by 0.27%, b by 0.28% and c by 0.45%.", "The integral of the spin density's size, which is 1.83 μB per atom, changes by −1.71% when squeezed and by +1.64% when stretched, so d ln m/d ln V is 0.84.", "The remaining notes are on the crystal's structure and ground state.", "Against the structure on which the magnetic orders were first compared, the lowest one's relaxation strains the crystal by up to 3.3%."]}, "run_times": {"this_property": ["r²SCAN relaxation in a fixed cell, 8 runs (12 atoms, 540 k-points, spin-polarised): from 19 s (2 steps) to 25 s (3 steps) on 16 vCPUs (AMD EPYC), summing to 2.9 min."]}}